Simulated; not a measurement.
{"formula": "HfNiIr2", "space_group": "P4/mmm", "property": "optical response and colour of a metal", "method": {"name": "r²SCAN", "program": "dft", "known_error": "In our tests on 21 metals, its reflectance near 633 nm missed the measured one by 4 percentage points in the median, but by 19 to 28 in copper, TiN and AuAl₂, and in an earlier test by 38 in VN."}, "notes": ["The spectrum is that of independent particles, without local fields or spin–orbit coupling. The free electrons' damping isn't calculated, but taken as 0.1 eV. The transitions between bands are smeared by 0.1 eV, and their lifetimes, which would smooth peaks and dips, are left out.", "A reflectance is a flat surface's at normal incidence, and the colour is that of its mirror reflection in daylight. They and ε are means over polarisations. The film is free-standing and has that mean ε, and the sunlight is AM1.5G. The sphere is far smaller than the wavelength, and a value for a range is a mean over photon energy. The dip is the lowest clear local minimum from 390 to 750 nm, and its place is only rough.", "The lowest plasmon is taken as the first energy at which ε₁ rises through zero with an ε₂ under 2, or under 5 if that zero is sharp. The strongest peak of energy loss can lie far higher. Over 8 eV ε₁ often grazes zero, so the plasmon can be many eV wide, and another zero could have counted. Its energy hasn't been tested against measurement."], "values": {"unscreened_plasma_energy_of_free_electrons_eV": 5.24, "least_unscreened_plasma_energy_over_polarisations_eV": 4.48, "polarisation_of_plasmon_and_onset": "across c", "lowest_plasmon_eV": 14.84, "interband_onset_eV": null, "reflectance_percent": {"450 nm": 57, "550 nm": 50, "633 nm": 51, "650 nm": 53}, "permittivity_at_633_nm": {"ε1": 5.9, "ε2": 18}, "dip_in_reflectance": {"wavelength_nm": 580, "reflectance_percent": 49}, "interband_ε2": {"0.5 eV": 40, "0.75 eV": 52, "1 eV": 37, "1.25 eV": 28, "1.5 eV": 29, "2 eV": 18, "3 eV": 27, "5 eV": 12}, "colour_CIELAB": {"L*": 77, "a*": 1, "b*": -6, "C*": 6}, "sunlight_absorbed_by_an_opaque_piece_percent": 41, "daylight_through_a_10_nm_film_percent": 20, "width_of_hyperbolic_range_eV": 0.0, "absorption_of_a_small_sphere_in_water_um2_per_um3": {"400 to 700 nm": 9.2, "700 to 1350 nm": 4.4}, "mean_interband_ε2_from_800_to_2500_nm": 37}, "structure": {"cell": {"a": 3.919, "c": 3.786}, "sites": [["Hf", "1a", 0, 0, 0], ["Ni", "1c", 0.5, 0.5, 0], ["Ir", "2e", 0, 0.5, 0.5]], "relaxed_in": "r²SCAN", "starting_structure": "a calculated one from the Alexandria database"}, "ground_state": {"method": "r²SCAN", "program": "dft", "energy_above_hull_meV_per_atom": 13, "magnetic_order": "none"}, "notes_on_the_results": {"notes": ["The free electrons' plasma energy is 5.24 eV (5.6 across c and 4.5 along c). The plasmon is given for light polarised across c, where the crystal conducts best. That polarisation's ε₁ first rises through zero at 1.98 eV, but with an ε₂ of 18 that is too damped to count as a plasmon. The lowest zero that is sharp, or has little loss, is the plasmon at 14.84 eV.", "Up to 8 eV, the mean ε₂ of the transitions between bands has local peaks of 52 at 0.7 eV and 33 at 2.6 eV. For light polarised across c, the ε₂ of the transitions between bands is already over 1 at 0.3 eV, the lowest energy that is looked at, so no onset is given. A clear window, in which it stays under 1 just above the plasmon, is looked for only where the plasmon lies under 5 eV.", "At 633 nm, by axis, ε is −0.54 + 18i across c and 19 + 19i along c. Depending on the polarisation, it reflects 53% across c and 49% along c, a contrast of 4 points.", "The absorption of a small sphere of it in water has no strong, clear peak between 0.5 and 5 eV, but rises to 39 μm² per μm³ by 5 eV. The sphere's plasmon needs ε₁ near −3.5 and a small ε₂.", "From 0.79 eV to 1.97 eV, ε₁ is negative for one polarisation and positive for another, and that is the widest of several such stretches. But to count as hyperbolic it has to be larger in size than ε₂ in both, and no such range is 0.05 eV wide. Within that stretch it comes nearest at 1.12 eV, where ε is −14 + 32i across c and 12 + 28i along c."]}, "run_times": {"this_property": ["r²SCAN single point with independent-particle optics (4 atoms, 1,008 k-points, 252-point k-mesh for the optics, 79 bands, k·p interpolation between the k-points): 54 s on 4 vCPUs (AMD EPYC)."]}}